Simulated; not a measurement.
{"formula": "Na2CdGe2S6", "space_group": "Cc", "property": "an insulator's quasiparticle gap, with spin–orbit coupling", "method": {"name": "G₀W₀ with spin–orbit coupling, starting from the crystal as relaxed in r²SCAN", "program": "dft", "run_in": "G₀W₀ with spin–orbit coupling", "as_run": ["G₀W₀ from r²SCAN, by the DFT code, on the structure that r²SCAN relaxed in the DFT code, with the screening's full dependence on frequency and without phonons. Each band edge is then moved as spin–orbit coupling moves it in r²SCAN."], "by_quantity": ["band gap, least direct gap: G₀W₀ from r²SCAN, plus r²SCAN's shift by spin–orbit coupling"], "in_general": "One step of many-body perturbation theory corrects the band edges, usually r²SCAN's. With elements beyond Ni, each then moves as spin–orbit coupling moves it in r²SCAN. Excitons and phonons are left out. On 23 heavy-atom crystals it missed measured gaps by 0.2 eV on average and 0.9 at worst, mostly too wide. Beyond those, CsF's was 0.8 too narrow. Copper's filled d levels make gaps about 1 eV too narrow, probably partly because our basis is incomplete. The DFT code calculates the quasiparticle levels, and r²SCAN's with and without the coupling. Our own scripts extrapolate the first in plane waves and k-points, interpolate them onto the crystal's denser bands, and add the coupling's effect.", "caveats": ["No parameter was fitted to measurement, but r²SCAN is G₀W₀'s usual start here because it came nearest to measured gaps in tests, which may have included this crystal."]}, "notes": ["G₀W₀ from r²SCAN, by the DFT code, on the structure that r²SCAN relaxed in the DFT code, with the screening's full dependence on frequency and without phonons. Each band edge is then moved as spin–orbit coupling moves it in r²SCAN."], "values": {"band_gap_by_G₀W₀_plus_r²SCAN's_shift_by_spin–orbit_coupling_in_eV": 4.07, "least_direct_gap_by_G₀W₀_plus_r²SCAN's_shift_by_spin–orbit_coupling_in_eV": 4.07, "excess_of_the_least_direct_gap_over_the_band_gap_by_G₀W₀_plus_r²SCAN's_shift_by_spin–orbit_coupling_in_eV": 0}, "structure": {"cell": {"a": 7.338, "b": 12.692, "c": 11.657, "beta": 98.74}, "sites": [["Na", "4a", 0, 0.0091, 0], ["Na", "4a", 0.109, 0.3001, 0.6366], ["Cd", "4a", 0.1693, 0.2503, 0.2895], ["Ge", "4a", 0.0419, 0.6385, 0.512], ["Ge", "4a", 0.3565, 0.0234, 0.7637], ["S", "4a", 0.0962, 0.0553, 0.2746], ["S", "4a", 0.1125, 0.4327, 0.8468], ["S", "4a", 0.304, 0.3417, 0.1265], ["S", "4a", 0.3497, 0.1864, 0.8159], ["S", "4a", 0.3707, 0.2804, 0.485], ["S", "4a", 0.3908, -0.0012, 0.575]], "relaxed_in": "r²SCAN", "starting_structure": "a measured one from the Crystallography Open Database"}, "notes_on_the_results": {"notes": ["Band gap in G₀W₀, with spin–orbit coupling: 4.07 eV, direct, at Γ. Without the coupling the band gap is 4.07 eV. The steps and the error that follow are of that gap.", "In r²SCAN, G₀W₀'s two edge states lie 2.80 eV apart. With bare exact exchange in place of r²SCAN's exchange and correlation they would lie 9.7 eV apart, so screening takes back 5.6 eV. The quasiparticles' weights Z are 0.77 at the top and 0.80 at the bottom.", "Convergence: 12 k-points, with the screening and the empty bands cut off at 100 eV, give an unconverged 4.04 eV. Extrapolating the mesh, from 4 and 12 points, changes that by 0.00 eV. Extrapolating the basis, by runs with harder PAW files and cutoffs of up to 260 eV on a coarser mesh, and by a remainder that is fitted to higher cutoffs in small cells, changes it by +0.02 eV. The numerical error is about ±0.05 eV, mostly from the basis."], "on_the_method": {"caveats": ["The numerical error is about ±0.05 eV, mostly from the basis."], "uncertainty_of_the_calculation": {"band gap": "0.05 eV"}}}, "run_times": {"this_calculation": ["G₀W₀@r²SCAN quasiparticle energies with their ground state, 4 runs (22 atoms): from 21 s (4 k-points, 1,320 bands, 100 eV screening cutoff) to 1.7 min (3 k-points, 1,413 bands, 105 eV screening cutoff) on 16 vCPUs, summing to 4.8 min.", "G₀W₀@r²SCAN quasiparticle energies with their ground state (22 atoms, 3 k-points, 1,320 bands, 100 eV screening cutoff): 43 s on 4 vCPUs (AMD EPYC).", "G₀W₀@r²SCAN quasiparticle energies with their ground state (22 atoms, 3 k-points, 5,210 bands, 260 eV screening cutoff): 4.5 min on 60 vCPUs (AMD EPYC).", "r²SCAN single point with band energies (22 atoms, 18 k-points, bands at 4 k-points): 18 s on 4 vCPUs (Intel Xeon).", "r²SCAN+SOC single point with band energies (22 atoms, 18 k-points, with a search for the band edges over many further k-points): 39 s on 16 vCPUs (AMD EPYC).", "Together these used 6.0 vCPU-hours."]}}